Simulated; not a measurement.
{"property": "formation energy and charge levels of a defect in a 2D semiconductor or insulator", "host": "monolayer SnS (puckered)", "formula": "SnS", "defect": "Sn on a site of S", "symbol": "Sn_S", "series": ["Atoms on a site of S, in monolayer SnS, with what is put in changing", "Monolayers with Sn on the site of an anion, with the host changing"], "method": "Plane-wave PAW DFT in our DFT code, on a free-standing monolayer that repeats only in its plane, with no symmetry and no vibrations. r²SCAN+rVV10 made 85 rough relaxations in a cell of 48 sites at one k-point, from different sites, remade bonds, random moves and net spins, and from the lowest neutral shapes among 120 relaxations in the learned potential PET-MAD and in another. r²SCAN+rVV10 relaxed the lowest few at each charge in the main cell of 100 sites at Γ, and HSE06, which has no dispersion here, relaxed the lowest few of those, and each charge's shape at the next. r²SCAN+rVV10 also tried HSE06's lowest. rev-vdW-DF2 relaxed only r²SCAN+rVV10's lowest, or failing that HSE06's. Each of these three functionals has its own lattice, which is held. Forces were brought under 0.025 eV/Å. The charges from −2 to +2 were tried. The screened hybrid is a single point on HSE06's structure. It is r²SCAN with a share of exact exchange that follows the sheet's calculated screening, from 10% at short range to 100% at long range. Spin–orbit coupling is only in the values that name it, which are single points with any moment along the normal. Each listed charge's lowest state in the main cell was tested by our DFT code's search for lower electronic states. A charged cell is corrected to a lone defect by our own form of the dielectric-slab correction (after Komsa and others, Phys. Rev. X 4, 031044), with r²SCAN+rVV10's static polarisabilities and the far atoms' potentials.", "lab_check_and_known_error": "This kind missed its lab check for levels, sites and ionisation energies, and passed it for the type of doping. The levels were measured by tunnelling in Mo and W dichalcogenides on substrates, while these sheets are free, and are themselves uncertain by 0.1 to 0.35 eV. With spin–orbit shifts added, HSE06's one-electron levels missed 21 measured depths by 0.30 eV on average (14% of the gap, against a mark of 10%), mostly by being shallower, and ordered 87% of clearly different pairs rightly. Its charge transition levels missed 12 by 0.29 eV (15%), the screened hybrid's by 0.27 (14%), and both ordered only 55% rightly. HSE06 had the measured type of doping in 24 of 26 cases, and the site, shape or spin in 10 of 14, some of them measured on thicker crystals, and two hosts' ionisation energies missed by 3% on average. Before doubtful measurements were set aside those were 25 of 29, 10 of 15 and, for three hosts, 6%. No formation energy was checked against a measurement. In r²SCAN+rVV10, and mostly in Mo and W dichalcogenides, a cell about twice as large moved formation energies and levels by 0.02 eV on average (under 1% of the mean energy or gap), though a shallow carrier's can move by 0.2. In that functional VASP repeated 49 formation energies to 0.02 eV on average (0.7% of their mean size), and 99 levels to under 0.01 eV (0.3% of the gap). In 59 cases from across this kind, a search with three times the starts found an HSE06 state that was over 0.1 eV lower (4% of a typical gap) at 10 of 195 charges, by up to 0.85 eV, though at none in a Mo or W dichalcogenide.", "definitions": "A defect counts as named while its guests stay near their sites and no other atom leaves its own by most of a bond. Other defects of the same atoms, such as swaps, weren't searched in full. Charge transition levels are thermodynamic, between the lowest shapes and spins found at each charge, and include the weakly screened energy of charging a sheet in vacuum. Of the band gaps, only the screened hybrid's and G₀W₀'s have that energy too, so a level just beyond another method's edge (a negative depth) can be inside a free sheet's gap. The screened hybrid's depths can be a few tenths of an eV too large, as its gap is mostly wider than G₀W₀'s and lacks spin–orbit coupling. A substrate or a dielectric would narrow the gap, and make donors and acceptors shallower. A carrier spreads over the cell if its mean weight on the outer half of the atoms is over 60% of that on all. A charge that is only such a carrier isn't counted, and a method that doesn't hold a charge has no value for its levels. A defect that is positive at mid-gap acts as a donor, and one that is negative as an acceptor, while a neutral one may still be a deep trap. There two charges are given where a level lies within 0.1 eV, and a neutral defect's spread carrier counts as given up. The screening length is 2π times the in-plane polarisability. One-electron levels are Kohn–Sham eigenvalues above that method's valence band, aligned by the far atoms with no charge correction. They're among the ten bands on either side of the last filled one, less those that spread over the cell. Without spin or spin–orbit coupling each holds two electrons. HSE06's solid reservoirs have r²SCAN+rVV10's cells, which are scaled to its own minimum unless they hold layers, chains or molecules. In a limit that is rich in one of the host's elements, the monolayer sets the other's, and no further compound is considered. A method in which the monolayer is unstable against its elements has no such limits. Heights count from the bent sheet, and nearest atoms are in Å from the defect's middle, with z along the normal. Moments are Hirshfeld's. A small v is a vacancy.", "notes": ["Sn_S(+2) fits the model of its charge poorly, so its correction is less sure.", "Sn_S(-2) fits the model of its charge poorly, so its correction is less sure.", "The charge +3 wasn't tried, and may be stable too.", "In the screened hybrid the charge +1 is stable over less than 0.15 eV, which is within the method's error."], "host_values": {"lattice_constants_Å": {"HSE06": [3.965, 4.439], "r²SCAN+rVV10": [3.959, 4.353], "rev-vdW-DF2": [4.053, 4.243]}, "bonds_in_HSE06_Å": {"Sn–S": [2.57, 2.66]}, "band_gap_eV": {"HSE06": 2.23, "screened hybrid": 3.08, "r²SCAN+rVV10": 1.87, "rev-vdW-DF2": 1.51, "r²SCAN+rVV10 with spin–orbit coupling": 1.79, "G₀W₀ from r²SCAN, on HSE06's structure": 3.07}, "valence_band_from_the_vacuum_eV": {"HSE06": -5.21, "screened hybrid": -5.67, "r²SCAN+rVV10": -4.95, "rev-vdW-DF2": -4.79, "r²SCAN+rVV10 with spin–orbit coupling": -4.96}, "static_screening_length_in_r²SCAN+rVV10_Å": 79.6, "carriers_trapped_by_the_perfect_sheet": {"about": "In the same cells and methods, the sheet with no defect was searched for a pair of holes or of electrons that traps itself, from joined atoms and broken bonds, and in HSE06 for a single carrier, from a few distortions. A positive depth means that they are lower trapped than in the band, and a negative one that the state is metastable. No barrier to trapping was calculated, and none of this was checked against a measurement.", "states": [{"carriers": "an electron", "structure_in_HSE06": "Of the host's atoms, these have drawn together: S–Sn from 3.37 to 2.67 Å. Of the host's atoms, these have drawn apart: S–Sn from 2.66 to 3.12 Å, S–Sn from 2.66 to 3.15 Å and S–Sn from 2.66 to 3.26 Å. The sheet bends by 0.3 Å across the cell. The largest moment is 0.31 μB, on Sn.", "transition": "(0/-1)", "below_the_conduction_band_eV": {"HSE06": -0.44, "screened hybrid": -0.01}}, {"carriers": "two electrons", "structure_in_HSE06": "Of the host's atoms, these have drawn together: S–Sn from 3.37 to 2.61 Å, S–Sn from 3.37 to 2.69 Å, S–Sn from 3.37 to 2.75 Å and Sn–Sn from 4.16 to 3.01 Å. Of the host's atoms, these have drawn apart: S–Sn from 2.66 to 3.18 Å, S–Sn from 2.66 to 3.24 Å and S–Sn from 2.66 to 3.52 Å. The sheet bends by 0.4 Å across the cell.", "transition": "(0/-2)", "below_the_conduction_band_eV": {"HSE06": -0.16, "screened hybrid": 0.28, "r²SCAN+rVV10": -0.3}}, {"carriers": "a hole", "structure_in_HSE06": "No bond is made or broken. The sheet bends by 0.2 Å across the cell. The largest moment is 0.32 μB, on Sn.", "transition": "(+1/0)", "above_the_valence_band_eV": {"HSE06": -0.15, "screened hybrid": 0.23}}, {"carriers": "two holes", "structure_in_HSE06": "Of the host's atoms, these have drawn together: S–Sn from 3.37 to 2.60 Å (×2). Of the host's atoms, these have drawn apart: S–Sn from 2.66 to 3.47 Å (×2). The sheet bends by 0.5 Å across the cell.", "transition": "(+2/0)", "above_the_valence_band_eV": {"HSE06": -0.08, "screened hybrid": 0.26, "r²SCAN+rVV10": -0.36}}]}, "formation_energy_eV_per_formula_unit": {"HSE06": -0.82, "r²SCAN+rVV10": -0.77, "rev-vdW-DF2": -0.83}}, "formation_energy_when_neutral_eV": {"from α-Sn and α-S": {"HSE06": 2.66, "r²SCAN+rVV10": 2.76, "rev-vdW-DF2": 2.58}, "Sn-rich": {"HSE06": 1.84, "r²SCAN+rVV10": 1.99, "rev-vdW-DF2": 1.74}, "S-rich": {"HSE06": 3.48, "r²SCAN+rVV10": 3.53, "rev-vdW-DF2": 3.41}}, "charge_with_the_Fermi_level_at_mid_gap": {"HSE06": "0", "screened hybrid": "0", "r²SCAN+rVV10": "0", "rev-vdW-DF2": "0"}, "charges_stable_within_the_gap": {"HSE06": [2, 0, -1, -2], "screened hybrid": [2, 1, 0, -1, -2]}, "charge_transition_levels": [{"transition": "(+2/+1)", "caution": "Some of these results are doubtful; see the notes after them.", "from_the_vacuum_eV": {"HSE06": -4.57, "screened hybrid": -4.75, "r²SCAN+rVV10": -4.64, "rev-vdW-DF2": -4.49, "r²SCAN+rVV10 with spin–orbit coupling": -4.67}, "above_the_valence_band_eV": {"HSE06": 0.64, "screened hybrid": 0.92, "r²SCAN+rVV10": 0.31, "rev-vdW-DF2": 0.3, "r²SCAN+rVV10 with spin–orbit coupling": 0.29}, "below_the_conduction_band_eV": {"HSE06": 1.6, "screened hybrid": 2.16, "r²SCAN+rVV10": 1.56, "rev-vdW-DF2": 1.21, "r²SCAN+rVV10 with spin–orbit coupling": 1.49}, "notes_on_the_results": {"caution": ["At the charge +2 the same atoms were 0.2 eV lower as another defect, in r²SCAN+rVV10's rough search, which isn't counted."]}}, {"transition": "(+1/0)", "from_the_vacuum_eV": {"HSE06": -4.57, "screened hybrid": -4.63, "r²SCAN+rVV10": -4.54, "rev-vdW-DF2": -4.4, "r²SCAN+rVV10 with spin–orbit coupling": -4.56}, "above_the_valence_band_eV": {"HSE06": 0.64, "screened hybrid": 1.04, "r²SCAN+rVV10": 0.41, "rev-vdW-DF2": 0.39, "r²SCAN+rVV10 with spin–orbit coupling": 0.4}, "below_the_conduction_band_eV": {"HSE06": 1.59, "screened hybrid": 2.04, "r²SCAN+rVV10": 1.46, "rev-vdW-DF2": 1.12, "r²SCAN+rVV10 with spin–orbit coupling": 1.38}}, {"transition": "(0/-1)", "from_the_vacuum_eV": {"HSE06": -3.69, "screened hybrid": -3.85, "r²SCAN+rVV10": -3.76, "rev-vdW-DF2": -3.67, "r²SCAN+rVV10 with spin–orbit coupling": -3.78}, "above_the_valence_band_eV": {"HSE06": 1.52, "screened hybrid": 1.83, "r²SCAN+rVV10": 1.19, "rev-vdW-DF2": 1.12, "r²SCAN+rVV10 with spin–orbit coupling": 1.18}, "below_the_conduction_band_eV": {"HSE06": 0.71, "screened hybrid": 1.26, "r²SCAN+rVV10": 0.68, "rev-vdW-DF2": 0.39, "r²SCAN+rVV10 with spin–orbit coupling": 0.6}}, {"transition": "(-1/-2)", "from_the_vacuum_eV": {"HSE06": -3.24, "screened hybrid": -3.3, "r²SCAN+rVV10": -3.27, "rev-vdW-DF2": -3.3, "r²SCAN+rVV10 with spin–orbit coupling": -3.28}, "above_the_valence_band_eV": {"HSE06": 1.97, "screened hybrid": 2.37, "r²SCAN+rVV10": 1.69, "rev-vdW-DF2": 1.49, "r²SCAN+rVV10 with spin–orbit coupling": 1.68}, "below_the_conduction_band_eV": {"HSE06": 0.26, "screened hybrid": 0.71, "r²SCAN+rVV10": 0.18, "rev-vdW-DF2": 0.01, "r²SCAN+rVV10 with spin–orbit coupling": 0.11}}], "agreement_of_the_methods": "HSE06, r²SCAN+rVV10 and rev-vdW-DF2 agree on the sign of the formation energy from the elements, and span 0.18 eV, or 7% of the largest. HSE06, screened hybrid, r²SCAN+rVV10 and rev-vdW-DF2 agree on its charge at mid-gap. From the vacuum, the 4 functionals' (+2/+1) levels span 0.26 eV, or 12% of HSE06's gap. From the vacuum, the 4 functionals' (+1/0) levels span 0.23 eV, or 10% of HSE06's gap. From the vacuum, the 4 functionals' (0/-1) levels span 0.18 eV, or 8% of HSE06's gap. From the vacuum, the 4 functionals' (-1/-2) levels span 0.06 eV, or 3% of HSE06's gap.", "states": [{"charge": 2, "method": "HSE06", "net_spin_μB": 0, "structure": "One Sn lies 1.17 Å outwards and 0.28 Å sideways from a site of S, with 3 Sn at 2.97 (×2) and 3.32 Å. Of the host's atoms, these have drawn together: S–Sn from 3.37 to 2.57 Å (×2). Of the host's atoms, these have drawn apart: S–Sn from 2.66 to 3.46 Å (×2). The sheet bends by 0.5 Å across the cell.", "Bader_charges_e": ["Sn +0.18"], "one_electron_levels_in_the_gap_eV": {"HSE06": ["0.41: filled, 77% on Sn, 23% on S", "1.86: empty, 69% on Sn, 31% on S", "1.99: empty, 65% on Sn, 35% on S"], "r²SCAN+rVV10 with spin–orbit coupling": ["0.25 (×2): filled", "1.33 (×2): empty", "1.51 (×2): empty"]}, "charge_correction_eV": 1.95, "nearest_atoms": ["Sn 0.00 0.14 1.92", "Sn 0.00 -0.59 -1.32", "Sn 2.10 1.83 0.66", "Sn -2.09 1.83 0.65", "Sn 1.96 -2.76 1.26", "Sn -1.96 -2.76 1.26", "S 1.99 -2.35 -1.25", "S -1.99 -2.35 -1.25", "S -3.95 0.08 0.75", "S 3.95 0.08 0.76"], "next_states_found": [{"higher_by_eV": {"HSE06": 0.08}, "net_spin_μB": 0, "structure": "One Sn lies 0.14 Å outwards and 0.27 Å sideways from a site of S, with 1 S at 2.64 Å and 3 Sn at 2.92, 2.96 and 3.01 Å. Of the host's atoms, these have drawn together: S–Sn from 3.37 to 2.54 Å and S–Sn from 3.37 to 2.79 Å. Of the host's atoms, these have drawn apart: S–Sn from 2.66 to 3.58 Å and S–Sn from 2.66 to 3.72 Å. The sheet bends by 0.3 Å across the cell."}, {"higher_by_eV": {"HSE06": 0.09}, "net_spin_μB": 0, "structure": "One Sn lies 1.21 Å outwards and 0.43 Å sideways from a site of S, with 2 Sn at 3.03 Å. From it, that site's other neighbours are 3 Sn at 3.37 (×2) and 3.39 Å. The sheet bends by 0.4 Å across the cell."}]}, {"charge": 1, "method": "HSE06", "net_spin_μB": 1, "structure": "One Sn lies 0.05 Å inwards and 0.34 Å sideways from a site of S, with 1 S at 2.80 Å and 4 Sn at 2.89, 2.96, 3.02 and 3.33 Å. The sheet bends by 0.4 Å across the cell.", "largest_moments_μB": ["Sn 0.29", "Sn 0.28", "Sn 0.05", "S 0.05"], "Bader_charges_e": ["Sn +0.10"], "one_electron_levels_in_the_gap_eV": {"HSE06": ["0.14: up, filled, 66% on Sn, 34% on S", "0.42: up, filled, 67% on Sn, 33% on S", "1.85: up, empty, 74% on Sn, 26% on S", "0.21: down, filled, 68% on Sn, 32% on S", "1.24: down, empty, 73% on Sn, 27% on S", "1.93: down, empty, 74% on Sn, 26% on S"], "r²SCAN+rVV10 with spin–orbit coupling": ["0.12: filled", "0.17: filled", "0.32: filled", "0.83: empty", "1.26: empty", "1.33: empty"]}, "charge_correction_eV": 0.53, "nearest_atoms": ["Sn 0.00 0.00 1.05", "S 1.53 1.84 -0.40", "Sn 2.17 1.58 2.14", "Sn -2.47 1.70 1.40", "Sn -0.29 -0.80 -1.78", "Sn -2.19 -2.79 1.10", "Sn 1.64 -2.89 1.18", "S -2.28 2.16 -1.07", "S 1.75 -2.42 -1.31", "S 3.81 -0.27 1.27", "S -2.30 -2.40 -1.40"], "next_states_found": [{"higher_by_eV": {"HSE06": 0.01}, "net_spin_μB": 1, "structure": "One Sn lies 1.25 Å outwards and 0.39 Å sideways from a site of S, with 4 Sn at 3.04 (×2), 3.18 and 3.31 Å. From it, that site's other neighbours are 1 Sn at 3.37 Å. The sheet bends by 0.2 Å across the cell."}, {"higher_by_eV": {"HSE06": 0.02}, "net_spin_μB": 1, "structure": "One Sn lies 0.14 Å inwards and 0.08 Å sideways from a site of S, with 5 Sn at 2.93, 3.00, 3.03, 3.23 and 3.26 Å. The sheet bends by 0.4 Å across the cell."}]}, {"charge": 0, "method": "HSE06", "net_spin_μB": 0, "structure": "One Sn lies 0.10 Å sideways from a site of S, with 4 Sn at 2.89, 2.92 (×2) and 3.28 Å. The sheet bends by 0.4 Å across the cell.", "Bader_charges_e": ["Sn -0.10"], "one_electron_levels_in_the_gap_eV": {"HSE06": ["0.29: filled, 72% on Sn, 28% on S", "0.54: filled, 75% on Sn, 25% on S", "1.77: empty, 75% on Sn, 25% on S"], "r²SCAN+rVV10 with spin–orbit coupling": ["0.19 (×2): filled", "0.46 (×2): filled", "1.30 (×2): empty"]}, "nearest_atoms": ["Sn 0.00 0.00 1.12", "Sn 0.02 -0.72 -1.71", "Sn 2.32 1.44 2.05", "Sn -2.31 1.66 1.77", "S 1.84 2.00 -0.45", "Sn -1.88 -2.68 1.04", "Sn 1.92 -2.75 1.16", "S -2.07 2.18 -0.76", "S -2.03 -2.33 -1.44", "S 2.02 -2.39 -1.35"], "next_states_found": [{"higher_by_eV": {"HSE06": 0.12}, "net_spin_μB": 0, "structure": "One Sn lies 0.33 Å outwards and 0.57 Å sideways from a site of S, with 1 S at 2.69 Å and 5 Sn at 2.96, 3.02, 3.09, 3.12 and 3.23 Å. Around a taken site of S, Sn–Sn has closed from 4.16 to 3.58 Å. The sheet bends by 0.4 Å across the cell."}, {"higher_by_eV": {"HSE06": 0.29}, "net_spin_μB": 0, "structure": "One Sn lies 1.21 Å outwards and 0.50 Å sideways from a site of S, with 4 Sn at 2.99 (×2), 3.04 and 3.29 Å. Around a taken site of S, Sn–Sn has closed from 4.16 to 3.53 Å. The sheet bends by 0.1 Å across the cell."}]}, {"charge": -1, "method": "HSE06", "net_spin_μB": 1, "structure": "One Sn lies 0.22 Å outwards and 0.11 Å sideways from a site of S, with 5 Sn at 2.90 (×3) and 3.18 (×2) Å. The sheet bends by 0.3 Å across the cell.", "largest_moments_μB": ["Sn 0.36", "Sn 0.22", "Sn 0.10", "Sn 0.10"], "Bader_charges_e": ["Sn -0.35"], "one_electron_levels_in_the_gap_eV": {"HSE06": ["0.39: up, filled, 72% on Sn, 28% on S", "0.50: up, filled, 76% on Sn, 24% on S", "0.88: up, filled, 74% on Sn, 26% on S", "0.57 (×2): down, filled, 75% on Sn, 25% on S", "1.71: down, empty, 80% on Sn, 20% on S"], "r²SCAN+rVV10 with spin–orbit coupling": ["0.30: filled", "0.37: filled", "0.46: filled", "0.50: filled", "0.71: filled", "1.27: empty"]}, "charge_correction_eV": 0.51, "nearest_atoms": ["Sn 0.00 0.00 1.50", "Sn 0.00 -0.51 -1.35", "Sn 2.26 1.75 1.96", "Sn -2.26 1.75 1.96", "Sn 1.90 -2.55 1.47", "Sn -1.90 -2.55 1.46", "S 2.01 2.27 -0.57", "S -2.01 2.27 -0.57", "S 2.04 -2.19 -1.05", "S -2.04 -2.18 -1.05"], "next_states_found": [{"higher_by_eV": {"HSE06": 0.19}, "net_spin_μB": 1, "structure": "One Sn lies 1.12 Å outwards and 0.32 Å sideways from a site of S, with 5 Sn at 2.98 (×2), 3.10 and 3.16 (×2) Å. The sheet bends by 0.2 Å across the cell."}]}, {"charge": -2, "method": "HSE06", "net_spin_μB": 0, "structure": "One Sn lies 0.05 Å inwards and 0.22 Å sideways from a site of S, with 5 Sn at 2.85, 2.89 (×2) and 3.05 (×2) Å. Of the host's atoms, these have drawn apart: S–Sn from 2.66 to 3.15 Å and S–Sn from 2.66 to 3.17 Å. The sheet bends by 0.3 Å across the cell.", "Bader_charges_e": ["Sn -0.42"], "one_electron_levels_in_the_gap_eV": {"HSE06": ["0.59 (×2): filled, 74% on Sn, 26% on S", "0.90: filled, 81% on Sn, 19% on S"], "r²SCAN+rVV10 with spin–orbit coupling": ["0.42 (×2): filled", "0.52 (×2): filled", "0.78 (×2): filled"]}, "charge_correction_eV": 2.1, "nearest_atoms": ["Sn 0.00 0.00 1.29", "Sn 0.00 -0.53 -1.51", "Sn 2.17 1.81 1.92", "Sn -2.17 1.81 1.92", "Sn 1.81 -2.41 1.79", "Sn -1.82 -2.41 1.78", "S 2.03 2.38 -0.61", "S -2.03 2.38 -0.61", "S -2.05 -2.14 -0.77", "S 2.06 -2.15 -0.76"], "next_states_found": [{"higher_by_eV": {"HSE06": 0.06}, "net_spin_μB": 0, "structure": "One Sn lies 1.10 Å outwards and 0.31 Å sideways from a site of S, with 5 Sn at 2.96 (×2), 3.01 and 3.09 (×2) Å. Of the host's atoms, these have drawn apart: S–Sn from 2.66 to 3.13 Å (×2). The sheet bends by 0.4 Å across the cell."}]}], "lowest_neutral_shapes_of_the_search": [{"method": "r²SCAN+rVV10, roughly, in the small cell", "above_the_lowest_eV": 0.0, "net_spin_μB": 0, "structure": "One Sn lies 0.12 Å sideways from a site of S, with 5 Sn at 2.89, 2.91 (×2), 3.22 and 3.25 Å. The sheet bends by 0.3 Å across the cell."}, {"method": "r²SCAN+rVV10, roughly, in the small cell", "above_the_lowest_eV": 0.26, "net_spin_μB": 0, "structure": "One Sn lies 1.18 Å outwards and 0.38 Å sideways from a site of S, with 5 Sn at 2.98 (×2), 3.02, 3.21 and 3.29 Å. Around a taken site of S, Sn–Sn has closed from 4.17 to 3.55 Å."}, {"method": "r²SCAN+rVV10, roughly, in the small cell", "above_the_lowest_eV": 0.32, "net_spin_μB": 2, "structure": "One Sn lies 1.17 Å outwards and 0.24 Å sideways from a site of S, with 5 Sn at 3.00 (×2), 3.17 and 3.20 (×2) Å."}], "run_times": ["r²SCAN+rVV10 single point in our DFT code (48 atoms): 20 s on 4 vCPUs (AMD EPYC).", "r²SCAN+rVV10 rough relaxations of the search, up to eight in turn, in our DFT code, 17 runs (48 atoms): 61 to 1,733 s each on 4 vCPUs (AMD EPYC, Intel Xeon).", "relaxations with a learned potential, and not DFT (48 atoms): 9 s on one shared H100.", "relaxations with the learned potential PET-MAD, and not DFT (48 atoms): 97 s on 16 vCPUs (AMD EPYC).", "r²SCAN+rVV10 single point in our DFT code, 7 runs (100 atoms): 25 to 67 s each on 16 vCPUs (AMD EPYC).", "r²SCAN+rVV10 relaxation in our DFT code, 19 runs (100 atoms): 47 to 175 s each on 16 vCPUs (AMD EPYC).", "HSE06 single point in our DFT code (100 atoms): 14 s on one H100.", "HSE06 relaxation in our DFT code, 16 runs (100 atoms): 15 to 23 s each on one H200.", "HSE06 relaxation in our DFT code (100 atoms): 212 s on 16 vCPUs (AMD EPYC).", "HSE06 relaxation in our DFT code, 6 runs (100 atoms): 14 to 25 s each on one H100.", "HSE06 search for a lower electronic state in our DFT code, 5 runs (100 atoms): 24 to 38 s each on one H200.", "HSE06 search for a lower electronic state in our DFT code, 3 runs (100 atoms): 776 to 1,609 s each on 16 vCPUs (AMD EPYC, Intel Xeon).", "r²SCAN+rVV10 search for a lower electronic state in our DFT code, 6 runs (100 atoms): 77 to 326 s each on 16 vCPUs (AMD EPYC, Intel Xeon).", "screened hybrid single point in our DFT code (100 atoms): 29 s on one H100.", "screened hybrid single point with a search for a lower electronic state in our DFT code, 5 runs (100 atoms): 41 to 107 s each on one H200.", "rev-vdW-DF2 single point in our DFT code (100 atoms): 29 s on 16 vCPUs (AMD EPYC).", "rev-vdW-DF2 relaxation with a search for a lower electronic state in our DFT code, 5 runs (100 atoms): 57 to 141 s each on 16 vCPUs (AMD EPYC).", "r²SCAN+rVV10 spin–orbit single point in our DFT code (100 atoms): 15 s on one H200.", "r²SCAN+rVV10 spin–orbit single point with a search for a lower electronic state in our DFT code, 5 runs (100 atoms): 10 to 32 s each on one H200."]}